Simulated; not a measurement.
{"formula": "Zr6Pd7Ga16", "space_group": "Fm-3m", "property": "a calculation that gave no result", "of": {"calculation": "the vibrations' shifts with pressure"}, "method": {"name": "the vibrations' shifts with pressure, for the crystal as relaxed in r²SCAN", "program": "dft"}, "structure": {"cell": {"a": 12.408}, "sites": [["Zr", "24e", 0.305, 0, 0], ["Pd", "4a", 0, 0, 0], ["Pd", "24d", 0, 0.25, 0.25], ["Ga", "32f", 0.1227, 0.1227, 0.1227], ["Ga", "32f", 0.3413, 0.3413, 0.3413]], "relaxed_in": "r²SCAN", "starting_structure": "a calculated one from the Materials Project"}, "ground_state": {"method": "r²SCAN", "program": "dft", "energy_above_hull_meV_per_atom": 50, "magnetic_order": "none"}, "notes_on_the_results": {"notes": ["No shifts with pressure are given, since the atoms move on by up to 0.15 Å once they are relaxed more tightly, even with no strain."]}, "run_times": {"this_calculation": ["r²SCAN relaxation in a fixed cell, 3 runs (29 atoms, 6×6×6 k-mesh): from 35 s (7 steps) to 79 s (9 steps) on 16 vCPUs, summing to 2.7 min."]}}